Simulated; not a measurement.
{"formula": "Sr4P2O", "space_group": "Cmce", "property": "lattice thermal conductivity", "of": {"temperature_K": 300}, "method": {"name": "the phonons' Boltzmann equation with three-phonon, four-phonon and isotope scattering, and wave-like tunnelling between branches, on forces from r²SCAN+rVV10", "program": "The DFT code, phono3py 4.13 and FourPhonon 1.3, with our own scripts for the force constants", "known_error": "In our tests near 300 K, some in PBEsol, crystals that were too anharmonic for this method or had imaginary modes came out at 0.3 to 4 times the measured value."}, "notes": ["The crystal is taken as perfectly ordered, and any mixing of its elements on one kind of site, as in a solid solution, would usually lower the conductivity, and greatly if their masses differ widely.", "An element's sites are numbered in the order in which the structure lists them.", "Wavevectors q are in the reciprocal axes of the conventional cell. After ≡ comes the shortest equivalent one.", "The remaining notes are on the crystal's structure and ground state.", "The gap in r²SCAN+rVV10 is typically 20 to 30% too narrow, by our tests."], "caution": "Some of these results are doubtful; see the notes after them.", "values": {"conductivity_W_per_m_K": null}, "structure": {"cell": {"a": 6.746, "b": 15.853, "c": 6.839}, "sites": [["Sr", "8e", 0.25, 0.0085, 0.25], ["Sr", "8f", 0, 0.1749, 0.9674], ["P", "8f", 0, 0.1351, 0.5099], ["O", "4a", 0, 0, 0]], "relaxed_in": "r²SCAN+rVV10", "starting_structure": "a calculated one from the Alexandria database"}, "ground_state": {"method": "r²SCAN+rVV10", "program": "dft", "energy_above_hull_meV_per_atom": 0, "magnetic_order": "none"}, "notes_on_the_results": {"notes": ["The conductivity isn't settled, since at 300 K the calculated widths of its phonons are on average 22.3% of their frequencies, counting none as over 100%, and we trust this perturbation theory only up to 8%. Without four-phonon scattering, whose calculated rates are unsure once they are so high, the mean width would be 6.7%. The fitted force constants give no imaginary phonon.", "The solution itself came to 1.00 W/(m K), as a mean over directions. That and the figures below may be far off, and count as no values. In our tests, crystals that were too anharmonic mostly came out at 0.4 to 0.9 times their measured conductivities, but CuI at 4 times. The force constants were fitted to the forces in 100 randomly displaced supercells, with Born charges found by perturbation theory with r²SCAN.", "By direction, the solution came to 1.13 W/(m K) along a, 0.81 along b and 1.05 along c.", "The heat capacity is 1.48 MJ/(m³ K). In displacements as large as classical thermal motion's, the cubic forces are 16% of the harmonic ones. The strongest bonds set that figure, which says little of a loosely held atom. Over all the modes, most of which carry little heat, the phonons' widths are on average 22.3% of their frequencies, and would be 6.7% without four-phonon scattering. Four-phonon collisions make 35% of the scattering of those that carry the heat.", "Half of the heat is carried by phonons below 39 cm⁻¹, and nine tenths below 396, in a spectrum that reaches 467 and whose widest gap runs from 299 to 375. Half is carried by free paths of over 6.2 nm, in modes that hold 0.67% of the heat capacity. Half is carried by phonons that are faster than 2.7 km/s, and half by those that live longer than 2.2 ps. These medians follow whichever modes still carry the heat, so more scattering can raise them.", "By frequency, in steps of 50 cm⁻¹ from zero, the shares of the heat are 60, 8, 6, 7, 4, 3, 0, 3 and 8%, with 1% above 450. By branch, counted from the lowest at each wavevector, the first 6 carry 19, 28, 7, 5, 4 and 1%, and the other 36 together 35%.", "These are the 8 modes with the largest shares of the heat on this mesh of 486 wavevectors, each with its number of equivalent wavevectors, its frequency, speed and lifetime, and their joint share: branch 2 at q = (1/9, 0, 1/9), ×4, 23 cm⁻¹, 2.9 km/s, 35 ps, 6.0%; branch 1 at q = (1/9, 0, 0), ×2, 16 cm⁻¹, 2.9 km/s, 56 ps, 5.3%; branch 1 at q = (0, 0, 1/9), ×2, 16 cm⁻¹, 2.9 km/s, 52 ps, 4.9%; branch 2 at q = (0, 1/3, 0), ×2, 21 cm⁻¹, 2.8 km/s, 28 ps, 3.4%; branch 2 at q = (0, 1/3, 1/9), ×4, 27 cm⁻¹, 2.9 km/s, 16 ps, 3.1%; branch 2 at q = (1/9, 0, 0), ×2, 19 cm⁻¹, 3.4 km/s, 22 ps, 3.0%; branch 2 at q = (0, 0, 1/9), ×2, 19 cm⁻¹, 3.4 km/s, 24 ps, 2.9%; branch 3 at q = (1/9, 0, 0), ×2, 27 cm⁻¹, 4.7 km/s, 10 ps, 2.6%. The modes nearest Γ also stand for the longer waves that the mesh misses, so their shares, and those of the lowest frequencies, depend on the mesh. The four-phonon rates are sampled at random, so the lifetime and share of a mode that is scattered mostly that way can be far off.", "It would be 61% higher without four-phonon scattering, the same with one isotope of each element, and 3% lower by relaxation times, which treat every collision as resisting the flow. Tunnelling between modes gives 30% of it, or 0.30 W/(m K), which is left out of the shares of the heat above. Our own correction for the longest sound waves, which phono3py's mesh samples poorly, gives 10% of the conductivity. In grains of 100 nm, whose walls scatter every phonon, it is 0.85 W/(m K), or 85% as much. That includes 0.30 W/(m K) of tunnelling, which was calculated again with the walls' scattering added to the modes' widths. Of the heat in those grains, tunnelling aside, half is carried below 52 cm⁻¹ and nine tenths below 407, and the lowest three branches carry 43%. With tunnelling, the conductivity within such a grain is 0.93 W/(m K) along a, 0.73 along b and 0.88 along c. Tunnelling isn't calculated again for the mean values without four-phonon scattering and with one isotope of each element, but is held at 0.30 W/(m K).", "By the fitted force constants, the lowest optical mode at Γ is 31 cm⁻¹, with 99% of its kinetic energy on Sr (98% on Sr1); and the lowest mode of the waves that double the cell, at the zone-boundary point q = (1, 0, 0) ≡ (0, 1, 0), is 11 cm⁻¹, with 98% of its kinetic energy on Sr (70% on Sr2 and 27% on Sr1). Under 40 cm⁻¹ the fit can be off by tens of cm⁻¹, and can hide a weak instability. A mode can be low because its atoms are heavy, so these shares needn't show which atom is held most loosely.", "At 300 K its phonons are strongly damped. Heat then also shifts their frequencies, which is left out, and can change the value by a third or more.", "In its harmonic spectrum, by frozen waves, a mode at Γ or on the zone's boundary is too soft, beside the calculation's noise, to be sure of its frequency or that it's real."]}, "run_times": {"this_property": ["Drawing of randomly displaced supercells: 1 s on 4 vCPUs (AMD EPYC).", "r²SCAN+rVV10 single point, 104 runs: from 7 s (42 atoms, 2×2×2 k-mesh) to 42 s (70 atoms, 12 k-points) on 16 vCPUs (AMD EPYC), summing to 30 min.", "r²SCAN DFPT permittivity and Born charges with their ground state (14 atoms, 48 k-points, 7×7×7 k-mesh for the density and further k-points of its own for the field's response): 67 s on 16 vCPUs (AMD EPYC).", "phono3py and FourPhonon, phonon Boltzmann transport with three-phonon scattering and randomly sampled four-phonon processes, after a fit of force constants to given forces (14 atoms, 486 three-phonon q-points): 2.8 min on 16 vCPUs (AMD EPYC).", "Together these used 9.0 vCPU-hours."]}}